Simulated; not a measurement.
{"material": "amorphous Zr₉₀La₁₀ oxide", "nominal_atomic_percent": {"La": 3.39, "O": 66.1, "Zr": 30.51}, "how_its_cells_were_made": "The learned potential PET-MAD-S 1.6 cooled 6 melts of about 100 atoms (starting temperature 3800 to 4100 K) at 86 to 250 K/ps, with its pressure corrected to DFT's, to 45% of their starting temperature, and then to 300 K in a few ps. VASP, in r²SCAN+rVV10 without spin, then relaxed each glass's atoms and volume at 0 K. Springs kept the hot anions from pairing. So fast a quench leaves more disorder than a real glass has, and the composition may really crystallise or unmix.", "cell": "Number 6 of 6. One cell's values scatter about the glass's.", "atoms_in_the_cell": {"La": 2, "O": 65, "Zr": 31}, "structure": {"method": "A learned potential's quench, last relaxed in r²SCAN+rVV10 by our DFT code.", "cubic_cell_side_angstrom": 10.717, "positions_angstrom": {"La": [[8.29, 3.43, 7.97], [9.69, 0.47, 5.82]], "O": [[4.24, 10.02, 7.22], [10.49, 7.73, 2.35], [3.66, 7.42, 7.38], [7.79, 9.51, 10.47], [4.86, 3.73, 0.2], [3.01, 9.08, 1.99], [10.27, 4.62, 7.08], [1.57, 9.41, 7.62], [5.58, 2.59, 2.79], [3.28, 5.04, 8.59], [4.66, 1.25, 0.52], [1.24, 6.5, 8.07], [9.46, 5.94, 0.71], [1.1, 3.8, 5.22], [2.2, 8.66, 10.15], [7.97, 7.56, 3.07], [0.59, 9.19, 4.67], [3.62, 1.14, 5.29], [1.92, 0.51, 9.49], [8.55, 6.21, 5.32], [7.61, 1.0, 7.27], [5.77, 9.24, 2.08], [5.86, 10.05, 5.19], [1.88, 2.74, 8.15], [10.66, 2.46, 1.06], [1.29, 0.74, 5.94], [9.55, 9.59, 8.06], [5.84, 4.09, 8.27], [7.39, 1.83, 9.79], [2.79, 0.97, 2.37], [2.65, 5.91, 5.66], [8.36, 9.02, 5.25], [3.7, 3.72, 6.61], [0.25, 0.78, 3.54], [4.42, 1.56, 8.09], [2.55, 6.72, 2.68], [10.32, 8.06, 10.36], [8.8, 2.88, 5.47], [10.0, 0.45, 10.27], [5.58, 4.76, 5.14], [6.85, 9.23, 7.98], [5.7, 5.88, 2.33], [0.42, 6.39, 4.76], [0.89, 10.04, 1.05], [9.92, 1.73, 8.17], [5.49, 7.69, 4.17], [2.42, 2.89, 10.67], [1.53, 6.23, 10.65], [6.3, 6.95, 6.45], [0.01, 4.55, 2.98], [10.08, 4.01, 9.79], [3.2, 3.79, 3.28], [8.77, 9.8, 2.21], [7.93, 0.64, 4.09], [3.02, 8.88, 5.02], [8.14, 4.44, 3.38], [8.65, 6.52, 8.56], [7.39, 4.2, 0.53], [7.07, 7.17, 0.34], [8.23, 2.11, 1.92], [4.56, 9.53, 10.1], [10.23, 7.8, 6.49], [6.07, 2.25, 5.48], [5.34, 6.62, 9.11], [4.16, 6.91, 0.5]], "Zr": [[9.37, 4.08, 1.46], [5.86, 5.58, 0.31], [1.42, 7.83, 1.26], [10.12, 0.57, 1.78], [4.95, 5.46, 7.14], [3.86, 3.17, 9.07], [1.82, 5.24, 3.79], [0.47, 2.24, 9.75], [4.77, 8.49, 6.0], [7.09, 9.53, 3.57], [3.1, 6.96, 9.37], [2.62, 0.53, 7.42], [5.74, 0.67, 6.7], [8.34, 7.83, 7.09], [10.39, 6.04, 9.51], [9.84, 4.56, 4.98], [4.48, 7.69, 2.38], [6.52, 2.34, 0.74], [3.54, 2.66, 1.62], [6.79, 6.06, 4.18], [7.39, 2.51, 3.9], [1.64, 4.53, 7.02], [4.3, 3.0, 4.87], [6.14, 8.51, 9.74], [8.31, 0.15, 9.03], [2.05, 10.69, 4.18], [3.15, 10.45, 0.49], [8.75, 8.0, 1.08], [0.49, 9.63, 9.39], [9.8, 7.86, 4.29], [1.54, 7.79, 6.24]]}}, "density": {"method": "The volume that VASP's r²SCAN+rVV10 gave after the learned potential's quench.", "known_error": "It was 4% from the measured density (root mean square) in 45 oxide glasses and dense films.", "g_per_cm3": 5.59}, "thermal_conductivity": {"method": "Calculated by the harmonic theory of Allen and Feldman, in r²SCAN+rVV10 without spin, by our plane-wave PAW DFT code. That relaxed the cell's atoms again at its volume, to 0.003 eV/Å, and found its force constants by perturbation theory, at 500 eV and Γ. They were interpolated to 4×4×4 wavevectors, with the long-ranged forces of the Born charges. A mode's diffusivity sums its couplings to the others by the heat flux, and we gave that sum's delta function a Gaussian's standard deviation of 1.1 meV, which is four spacings of the lower half of the modes. The modes have Bose–Einstein statistics, and the structure is frozen at every temperature. Anharmonicity, the long free paths of sound waves, any electrons' heat and a film's interfaces are left out.", "known_error": "It usually reads low, and it failed its check on films. For about 55 bulk oxide glasses at room temperature, it gave a median 0.8 of the measured value, and 0.65 to 1.1 for eight in ten. About a quarter of those were measured as diffusivities, which we multiplied by our own heat capacities. For 19 oxide and nitride films the median was 0.8 too, but that range was 0.5 to 1.6, and it predicted the changes between one laboratory's films no better than assuming none. In–Zn and In–Ga–Zn oxides read 0.45 to 0.75, and no oxide of Hf or Zr could be checked. Other temperatures are nearly unchecked, and the cold values can be much lower still, as Si₃N₄'s was at 100 K.", "at_300_k_w_per_m_k": 1.01, "along_x_y_and_z_at_300_k_w_per_m_k": [1.07, 0.996, 0.964], "by_temperature_w_per_m_k": {"100 K": 0.481, "150 K": 0.692, "200 K": 0.84, "250 K": 0.941, "300 K": 1.01, "400 K": 1.1, "500 K": 1.14, "600 K": 1.17}}, "dielectric_response": {"method": "Perturbation theory in r²SCAN+rVV10 by our DFT code, on a shifted 2×2×2 mesh, with the ions' part from the harmonic modes at Γ. One soft mode can dominate that part in a cell.", "known_error": "These weren't themselves checked against measurements. In 356 oxide cells both constants were a median 2% above those of a method in VASP, whose static constant erred by about 25% against measured oxides. That one was 1.6 to 1.8 times too high for five of nine films with much La or Zr, and only 0.4 to 0.6 of the four highest measured constants, those of Nb₂O₅, SrTa₂O₆, LaLuO₃ and a bismuth borate.", "electronic_dielectric_constant": 4.74, "static_dielectric_constant": 25.5, "mean_born_charges_e": {"La": 4.35, "O": -2.6, "Zr": 5.18}}, "notes_on_the_results": {"remarks": ["1 of the 6 melts showed Bragg peaks at first, and ended amorphous only when cooled again, faster."]}, "run_times": ["r²SCAN+rVV10 relaxation, perturbation theory with a field and Allen–Feldman sums in our DFT code (98 atoms): 587 s on 16 vCPUs (AMD EPYC)."]}